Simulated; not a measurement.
{"formula": "LiPrO2", "space_group": "P2_1/c", "property": "band gap under pressure", "method": {"name": "r²SCAN, from cells of slightly less and more volume with the shape and atoms relaxed, at 0 K", "program": "our DFT code", "known_error": "In our tests of r²SCAN on nine mostly stiff crystals without moments, the gap's dE/d ln V was on average 1.0 eV from the measured one and its dE/dP 7 meV per GPa, though a soft crystal's error per GPa can be many times that; none of those tests used our PAW files with 4f in the core."}, "notes": ["With 4f held in the core, the band edges are those of the other electrons, and the real crystal may have a 4f level between them.", "The remaining notes are on the crystal's structure and ground state.", "Pr is calculated as trivalent, with its 4f electrons held in the core, so their moment and levels are left out. Its PAW file is pslibrary's, regenerated with an added f projector that was set by agreement with VASP.", "Pr's filled 4f level can really lie above the anions' bands, and narrow the gap greatly.", "The gap in r²SCAN is usually too narrow, unless a real 4f level lies inside it."], "caution": "The crystal's structure or ground state is in some doubt; see the notes after the results.", "structure": {"cell": {"a": 5.813, "b": 6.146, "c": 5.827, "beta": 102.26}, "sites": [["Li", "4e", 0.1638, 0.1418, 0.1888], ["Pr", "4e", 0.2989, 0.57, 0.1984], ["O", "4e", 0.0733, 0.6305, 0.7961], ["O", "4e", 0.4084, 0.2386, 0.9838]], "relaxed_in": "r²SCAN", "starting_structure": "a calculated one from the Materials Project"}, "values": {"gap_slope_with_pressure_meV_per_GPa": -10.7, "gap_slope_with_log_volume_eV": 1.16, "least_direct_gap_slope_with_log_volume_eV": 1.17, "hydrostatic_bulk_modulus_GPa": 108}, "ground_state": {"method": "r²SCAN", "program": "our DFT code", "energy_above_hull_meV_per_atom": 0, "band_gap_eV": 3.99, "magnetic_order_without_4f_moments": "none"}, "notes_on_the_results": {"notes": ["With 2% less and more volume (steps of 0.02 in ln V), and the shape and atoms relaxed, the pressure changes by +2.24 and −2.09 GPa, which is a bulk modulus of 108 GPa. Each 1% of volume changes a by 0.34%, b by 0.12% and c by 0.53%, and the angles too.", "The r²SCAN gap changes by −27 meV when squeezed and by +20 meV when stretched, so dE/d ln V is 1.16 eV and dE/dP is −10.7 meV per GPa.", "The least direct gap changes by −26 meV when squeezed and by +21 meV when stretched, so its dE/d ln V is 1.17 eV and its dE/dP is −10.9 meV per GPa.", "The remaining notes are on the crystal's structure and ground state.", "Learned potentials relaxed some other structures of this formula and put them higher, and DFT didn't calculate them, so one may still be lower."]}, "run_times": {"this_property": ["Our DFT code, r²SCAN relaxation in a fixed cell, 9 runs (16 atoms, 200 k-points): from 14 s (2 steps) to 32 s (4 steps) on 16 vCPUs (AMD EPYC), summing to 2.9 min.", "Our DFT code, r²SCAN single point with band energies, 3 runs (16 atoms, bands at 69 k-points): from 7 s (40 k-points) to 9 s (48 k-points) on 16 vCPUs (AMD EPYC), summing to 24 s.", "Together these used 53 vCPU-minutes."]}}